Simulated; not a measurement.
{"material": "amorphous SiO₂/largely crystalline HfO₂ with an oxide layer of Hg, at 10.9×10¹⁴ cations/cm²", "family": "thinner and thicker dipole layers between amorphous silica and largely crystalline hafnia", "design": {"dopant": "Hg", "codopant": null, "share": 50, "cations": 12}, "added_cations_1e14_per_cm2": {"Hg": 10.88}, "method": "Learned potentials made this structure. NEP89 quenched the two films, and PET-MAD relaxed them, and then, with every mass set to 25 u, melted the middle of the stack at 5000 K, held it at 3200 K for 4.5 ps, cooled it to 1400 K in 9 ps and then to 100 K, and relaxed it. r²SCAN at 500 eV (PAW, Γ point, dipole correction) then relaxed it for up to 12 steps, towards 0.12 eV/Å. Atoms tagged 0 stayed where the potentials put them, and those tagged 2 moved as one body. The undoped stacks' and crystalline oxides' values were calculated beforehand in the DFT code, with the same PAW files. A threshold shift is the vacuum step of a blank, which is the same stack with a layer of HfO₂, less this stack's. The blank's layer has as many cations as this one. What HSE06 adds to the blank is taken from a blank with eight. No cell was tested for whether bonds still join the silica to the hafnia.", "check_against_measurements": "At this dose the method failed its check. With La, Al and Y, mean shifts from the blank were 0.37 V off, where predicting no shift gives 0.29, though the three came out in the measured order. From the stack with no layer, which wasn't the check's zero, they were 0.20 V off. The measured values were interpolated or scaled from other doses, and the other elements and quantities are unchecked at this one. No measured shift was compared for Hg.", "limits": "There is no silicon channel, gate metal or fixed charge, and the layer was put at the interface by hand. The potentials have no explicit long-range electrostatics. PET-MAD's energies favour large dipoles more than r²SCAN's do, so it probably exaggerates differences between layers. The slab's free faces can set its gap. The melt's height is fixed by an assumed volume for each oxide, which the added thickness mostly repeats.", "note": "This is one small glass. Its step scatters from glass to glass by 0.6 to 1.2 V, depending on the layer, so only the mean of many is a prediction. A state's shares are as the DFT code divides it among the atoms, and another division would give other shares.", "zero_of_the_shifts": "The blank only adds HfO₂ to HfO₂, which should shift nothing, yet its vacuum step lies 0.41 ± 0.05 V from that of the stack with no layer, for an unknown cause. So the zero of these shifts is unsure by about that much, and those from the blank were mostly more negative than the measured ones.", "r2SCAN": {"vacuum_step_hafnia_less_silica_eV": -0.514, "slab_gap_eV": 1.142, "highest_filled_state_shares": {"Si": 0.0, "O": 0.96, "Hf": 0.04, "Hg": 0.0}, "lowest_empty_state_shares": {"Si": 0.02, "O": 0.52, "Hf": 0.01, "Hg": 0.44}, "threshold_shift_V": -2.069, "largest_force_left_eV_per_angstrom": 1.496, "dopants": {"Hg": {"effective_coordination_number": 2.77, "oxygen_bond_angstrom": 2.122, "share_of_its_oxygens_on_Si": 0.54, "share_of_its_oxygens_on_Hf": 0.42}}, "Si_O_Si_bridges": 40, "oxygens_on_one_Si": 16, "O_O_bonds": 0}, "structure_from_the_learned_potentials": {"cell_angstrom": [10.5, 10.5, 30.0], "elements": "Si O O O O O Si O O O O O Si Si O Si O O O Si O O O Si O Si Si Si O O Si Si O Si Si Si O O O Si Si O Si O O Si O O O O O Si O Si O O O O Si O Si O Si O O O O O O O O O O O O O O O Hf Hf O O O O O Hf Hf Hf Hf O O O O O O O Hf O Hf Hf O Hf O Hf Hf O O O O O Hf O O O O O O Hf O O O Hf O O Hf Hf O Hf O O Hf O Hf Hf O Hf O O O O O O Hf Hf O O Hg Hg O Hg O O O O Hg Hg O Hg O Hg Hg Hg O Hg O Hg Hg O", "tags": "110111110011111110000100100001110110001000001000001010101010001011100111111222121221212111212211212222212221112112122112121111122212212211122211111111111111111111111111", "positions_angstrom": [[9.844, 1.215, 11.551], [2.378, 7.801, 12.373], [5.498, 1.942, 7.632], [5.4, 8.293, 11.798], [9.697, 10.09, 11.518], [3.714, 7.88, 9.71], [2.58, 6.819, 9.272], [6.998, 0.306, 14.537], [8.62, 5.064, 6.533], [3.021, 6.167, 7.839], [1.234, 4.597, 17.909], [7.756, 3.874, 10.696], [4.983, 8.682, 10.279], [7.17, 2.787, 11.737], [4.34, 6.024, 12.506], [5.958, 7.567, 15.424], [6.825, 6.182, 11.414], [2.45, 4.68, 5.63], [6.457, 4.384, 7.861], [3.416, 8.642, 6.094], [3.221, 0.674, 7.272], [8.194, 5.881, 9.092], [1.993, 8.897, 6.889], [6.089, 3.212, 6.81], [5.35, 6.356, 16.279], [8.752, 9.887, 7.155], [2.376, 6.126, 6.324], [6.188, 8.374, 7.644], [5.011, 3.895, 5.807], [3.737, 1.904, 9.766], [2.733, 6.23, 12.132], [4.606, 1.202, 10.963], [9.232, 0.253, 5.855], [8.119, 5.458, 10.667], [6.862, 1.244, 15.863], [0.744, 7.982, 7.416], [3.233, 3.182, 7.625], [9.786, 8.64, 7.327], [1.153, 7.578, 8.961], [7.53, 5.58, 7.648], [8.826, 3.444, 6.434], [0.48, 1.343, 7.472], [0.002, 1.269, 5.913], [3.533, 9.895, 5.063], [1.889, 5.287, 13.143], [3.462, 3.5, 6.026], [7.404, 2.807, 5.962], [4.726, 8.61, 7.027], [8.807, 0.345, 8.474], [3.287, 2.171, 5.119], [6.394, 7.103, 13.897], [3.953, 1.818, 8.174], [0.553, 1.584, 12.562], [2.821, 0.724, 5.666], [10.032, 8.222, 14.051], [9.991, 2.781, 5.506], [6.068, 1.858, 10.98], [9.069, 2.975, 7.976], [5.763, 6.82, 12.411], [6.768, 6.92, 7.226], [9.789, 1.638, 8.533], [0.836, 6.633, 6.486], [8.886, 3.637, 15.453], [7.237, 9.408, 6.981], [4.653, 10.223, 10.333], [10.228, 1.822, 10.064], [8.414, 1.788, 12.076], [3.229, 7.18, 5.412], [1.272, 0.677, 5.152], [9.477, 5.881, 11.374], [5.245, 1.405, 16.078], [6.199, 8.466, 9.248], [6.247, 8.315, 20.99], [1.512, 7.186, 16.403], [9.014, 1.882, 21.198], [10.071, 5.348, 24.888], [2.014, 5.353, 24.927], [7.582, 3.605, 23.119], [7.771, 2.012, 19.132], [0.866, 0.098, 24.508], [2.639, 9.743, 18.572], [10.109, 3.597, 22.93], [2.015, 8.847, 24.927], [5.526, 9.081, 18.748], [4.816, 5.359, 24.869], [0.381, 2.721, 17.979], [3.447, 8.852, 23.392], [7.414, 9.107, 18.084], [5.104, 3.707, 20.834], [7.542, 2.701, 15.54], [4.817, 1.859, 24.87], [9.131, 3.612, 19.033], [10.108, 7.099, 22.931], [4.857, 7.104, 22.91], [9.743, 1.178, 18.778], [6.388, 2.231, 20.65], [8.699, 5.355, 23.415], [6.031, 5.604, 20.544], [8.699, 1.855, 23.414], [0.867, 7.1, 24.509], [7.584, 7.107, 23.119], [6.107, 0.107, 24.502], [4.816, 8.857, 24.866], [2.484, 1.163, 19.825], [0.868, 3.599, 24.509], [2.328, 0.099, 23.109], [4.856, 3.602, 22.914], [7.653, 7.097, 18.755], [0.756, 5.407, 20.68], [3.584, 5.315, 21.315], [6.109, 3.606, 24.502], [7.474, 0.636, 17.256], [3.644, 1.942, 21.291], [7.256, 5.357, 24.932], [1.215, 2.857, 20.019], [2.331, 3.602, 23.112], [10.072, 8.856, 24.886], [9.62, 10.48, 20.577], [10.077, 2.81, 16.178], [2.018, 1.849, 24.927], [4.502, 0.959, 19.065], [6.109, 7.107, 24.499], [6.306, 3.124, 18.114], [9.353, 4.118, 13.988], [7.781, 7.04, 20.731], [10.05, 3.867, 20.845], [3.826, 9.015, 21.178], [3.448, 1.852, 23.395], [7.259, 1.858, 24.937], [7.58, 0.109, 23.12], [4.359, 2.446, 17.615], [7.256, 8.858, 24.933], [3.447, 5.354, 23.394], [5.446, 10.262, 20.528], [2.328, 7.102, 23.108], [8.698, 8.858, 23.413], [8.864, 8.705, 21.317], [1.07, 10.499, 20.533], [3.303, 6.738, 19.146], [4.855, 0.105, 22.914], [10.076, 1.849, 24.883], [10.107, 0.096, 22.928], [4.521, 7.142, 20.697], [2.297, 5.078, 19.56], [3.947, 3.819, 16.044], [2.299, 1.902, 17.838], [10.252, 6.138, 16.506], [5.149, 3.677, 14.402], [7.426, 0.029, 19.804], [0.766, 8.886, 11.795], [6.493, 3.594, 12.952], [7.16, 8.324, 16.209], [8.539, 5.022, 16.325], [3.924, 1.184, 12.437], [2.942, 5.666, 16.244], [0.789, 9.001, 18.33], [3.911, 3.764, 19.176], [1.15, 3.454, 12.8], [9.336, 9.075, 18.764], [4.45, 10.22, 13.753], [9.536, 6.202, 13.528], [6.71, 5.286, 17.846], [8.651, 5.308, 21.329], [8.546, 9.565, 14.2], [2.462, 5.826, 10.55], [3.853, 9.262, 17.046], [1.59, 9.041, 14.887], [4.727, 8.701, 15.192]]}, "structure_after_r2SCAN": {"cell_angstrom": [10.5, 10.5, 30.0], "elements": "Si O O O O O Si O O O O O Si Si O Si O O O Si O O O Si O Si Si Si O O Si Si O Si Si Si O O O Si Si O Si O O Si O O O O O Si O Si O O O O Si O Si O Si O O O O O O O O O O O O O O O Hf Hf O O O O O Hf Hf Hf Hf O O O O O O O Hf O Hf Hf O Hf O Hf Hf O O O O O Hf O O O O O O Hf O O O Hf O O Hf Hf O Hf O O Hf O Hf Hf O Hf O O O O O O Hf Hf O O Hg Hg O Hg O O O O Hg Hg O Hg O Hg Hg Hg O Hg O Hg Hg O", "tags": "110111110011111110000100100001110110001000001000001010101010001011100111111222121221212111212211212222212221112112122112121111122212212211122211111111111111111111111111", "positions_angstrom": [[9.781, 0.91, 11.436], [2.083, 7.326, 12.46], [5.498, 1.942, 7.632], [5.316, 8.117, 11.794], [9.457, 9.84, 11.2], [3.615, 7.932, 9.777], [2.572, 6.814, 9.256], [7.044, -0.181, 14.323], [8.62, 5.064, 6.533], [3.021, 6.167, 7.839], [1.275, 4.088, 17.655], [8.045, 3.878, 10.764], [4.962, 8.652, 10.305], [7.311, 2.764, 11.685], [4.313, 5.776, 12.346], [5.958, 7.176, 15.209], [6.71, 6.041, 11.127], [2.45, 4.68, 5.63], [6.457, 4.384, 7.861], [3.416, 8.642, 6.094], [3.221, 0.674, 7.272], [8.3, 5.864, 9.036], [1.993, 8.897, 6.889], [6.089, 3.212, 6.81], [5.408, 5.91, 16.023], [8.752, 9.887, 7.155], [2.376, 6.126, 6.324], [6.188, 8.374, 7.644], [5.011, 3.895, 5.807], [3.763, 1.831, 9.772], [2.703, 5.838, 12.037], [4.738, 1.24, 10.957], [9.232, 0.253, 5.855], [8.156, 5.481, 10.6], [6.908, 0.743, 15.672], [0.744, 7.982, 7.416], [3.233, 3.182, 7.625], [9.786, 8.64, 7.327], [1.128, 7.558, 8.968], [7.53, 5.58, 7.648], [8.826, 3.444, 6.434], [0.48, 1.343, 7.472], [0.002, 1.269, 5.913], [3.533, 9.895, 5.063], [1.983, 4.724, 12.95], [3.462, 3.5, 6.026], [7.404, 2.807, 5.962], [4.726, 8.61, 7.027], [8.807, 0.345, 8.474], [3.287, 2.171, 5.119], [6.444, 6.744, 13.691], [3.953, 1.818, 8.174], [0.517, 1.045, 12.49], [2.821, 0.724, 5.666], [10.028, 7.719, 13.886], [9.991, 2.781, 5.506], [6.14, 2.013, 10.813], [9.069, 2.975, 7.976], [5.72, 6.589, 12.242], [6.768, 6.92, 7.226], [9.789, 1.638, 8.533], [0.836, 6.633, 6.486], [8.96, 3.085, 15.282], [7.237, 9.408, 6.981], [4.807, 10.212, 10.467], [10.248, 1.738, 10.068], [8.413, 1.608, 11.988], [3.229, 7.18, 5.412], [1.272, 0.677, 5.152], [9.382, 6.063, 11.393], [5.285, 0.874, 15.835], [6.146, 8.405, 9.249], [6.236, 7.762, 20.779], [1.533, 6.777, 16.432], [9.017, 1.351, 20.966], [10.048, 4.802, 24.682], [1.991, 4.808, 24.722], [7.559, 3.06, 22.914], [7.8, 1.473, 18.913], [0.843, -0.447, 24.302], [2.648, 9.206, 18.331], [10.085, 3.052, 22.725], [1.992, 8.302, 24.722], [5.529, 8.522, 18.526], [4.793, 4.814, 24.664], [0.403, 2.166, 17.771], [3.423, 8.307, 23.187], [7.426, 8.585, 17.913], [5.101, 3.175, 20.668], [7.6, 2.177, 15.292], [4.794, 1.313, 24.665], [9.171, 3.074, 18.794], [10.085, 6.554, 22.726], [4.834, 6.559, 22.705], [9.794, 0.638, 18.562], [6.45, 1.819, 20.384], [8.676, 4.81, 23.21], [6.013, 5.079, 20.354], [8.676, 1.31, 23.209], [0.843, 6.555, 24.304], [7.561, 6.562, 22.914], [6.084, -0.438, 24.297], [4.793, 8.311, 24.661], [2.511, 0.632, 19.626], [0.845, 3.054, 24.304], [2.305, -0.446, 22.904], [4.833, 3.057, 22.709], [7.664, 6.556, 18.552], [0.719, 4.868, 20.468], [3.55, 4.773, 21.095], [6.086, 3.061, 24.297], [7.518, 0.122, 17.047], [3.657, 1.404, 21.075], [7.233, 4.812, 24.726], [1.254, 2.367, 19.796], [2.308, 3.057, 22.907], [10.048, 8.31, 24.681], [9.63, 9.947, 20.416], [10.136, 2.193, 15.944], [1.995, 1.303, 24.722], [4.528, 0.41, 18.854], [6.086, 6.562, 24.294], [6.36, 2.588, 17.806], [9.448, 3.635, 13.834], [7.796, 6.515, 20.566], [10.016, 3.328, 20.655], [3.812, 8.467, 20.919], [3.424, 1.306, 23.19], [7.236, 1.313, 24.732], [7.557, -0.437, 22.915], [4.375, 1.921, 17.407], [7.233, 8.313, 24.728], [3.424, 4.809, 23.189], [5.428, 9.669, 20.326], [2.305, 6.557, 22.902], [8.675, 8.312, 23.208], [8.849, 8.172, 21.106], [1.083, 9.981, 20.319], [3.334, 6.096, 18.882], [4.832, -0.44, 22.708], [10.053, 1.304, 24.678], [10.084, -0.45, 22.723], [4.518, 6.588, 20.495], [2.269, 4.451, 19.426], [3.977, 3.319, 15.907], [2.319, 1.363, 17.629], [10.357, 5.506, 16.506], [5.28, 3.455, 14.358], [7.426, -0.495, 19.598], [0.184, 8.202, 11.495], [6.628, 3.55, 12.913], [7.157, 7.901, 16.0], [8.629, 4.432, 16.199], [4.201, 1.259, 12.503], [3.365, 5.369, 16.644], [0.777, 8.531, 18.178], [3.941, 3.196, 18.97], [1.232, 2.876, 12.705], [9.346, 8.535, 18.591], [4.671, 10.091, 13.663], [9.484, 5.685, 13.555], [6.849, 4.693, 17.804], [8.619, 4.743, 21.106], [8.588, 9.084, 14.048], [2.437, 5.714, 10.421], [3.896, 8.845, 16.823], [1.814, 7.375, 14.503], [4.71, 8.297, 14.949]]}, "run_times": ["melt and quench of 2 cells with the learned potential PET-MAD, 64 runs (168 atoms): 2,185 to 7,542 s each on 4 vCPUs (AMD EPYC, Intel Xeon).", "r²SCAN relaxation, 117 runs (168 atoms): 182 to 1,627 s each on 16 vCPUs (AMD EPYC, Intel Xeon).", "HSE06 single point, 3 runs (168 atoms): 560 to 1,955 s each on 16 vCPUs (AMD EPYC, Intel Xeon)."]}